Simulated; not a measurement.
{"formula": "Bi7O5F11", "space_group": "C2", "property": "Seebeck coefficient against doping and temperature", "of": {"carriers": "holes"}, "method": {"name": "Boltzmann equation at a constant relaxation time, on r²SCAN's bands with spin–orbit coupling", "program": "The DFT code and BoltzTraP2 26.3.1", "known_error": "In our only tests with gaps over 1 eV in r²SCAN, on three oxides and TiCoSb, whose gaps reach 2.2 eV, it fell short of all 14 measured coefficients, typically by a third. Our checks add no k-points between the lines that a note describes, so a value can occasionally be off by several times what they show, above all where many bands cross near an edge, as in a supercell."}, "notes": ["Each mass is that of one parabolic band with as many holes and the same conductivity or Seebeck coefficient.", "The values without an axis are for grains of all orientations side by side. In so low a symmetry the axes are the conductivity's principal ones, which are found anew at each doping and temperature.", "While one sign of carrier conducts, the coefficient depends on how the relaxation time changes with energy, and not on its length. The second set of values has scattering in proportion to the density of states, which in doped crystals missed measurements by more, nearly always falling short, and sometimes had the wrong sign.", "Doping only moves the Fermi level in the static crystal's bands, which is crude at 10²¹ per cm³. Phonon drag and polarons are left out, and whether the crystal can be so doped or so heated isn't calculated.", "The remaining notes are on the crystal's structure and ground state.", "With spin–orbit coupling a gap in r²SCAN is usually too narrow, so it needn't be nearer the real one than the gap without."], "caution": "Some of these results are doubtful; see the notes after them.", "values": {"net_doping_per_cm3": [1e+18, 1e+19, 1e+20, 1e+21], "seebeck_coefficient_microvolt_per_K": {"300 K": [764, 565, 366, 160], "600 K": [790, 591, 392, 189], "900 K": [818, 620, 421, 222]}, "seebeck_coefficient_with_scattering_by_density_of_states_microvolt_per_K": {"300 K": [801, 602, 404, 205], "600 K": [826, 628, 429, 224], "900 K": [831, 633, 434, 230]}, "seebeck_coefficient_by_axis_microvolt_per_K": {"best conducting": {"300 K": [764, 566, 366, 159], "600 K": [788, 589, 390, 186], "900 K": [813, 614, 416, 216]}, "second": {"300 K": [768, 569, 370, 165], "600 K": [794, 596, 397, 192], "900 K": [820, 622, 423, 222]}, "third": {"300 K": [752, 554, 354, 150], "600 K": [807, 609, 410, 214], "900 K": [877, 679, 481, 289]}}, "conductivity_over_relaxation_time_1e18_per_ohm_m_s": {"300 K": [0.0032, 0.032, 0.32, 3.0], "600 K": [0.0024, 0.024, 0.24, 2.2], "900 K": [0.0019, 0.019, 0.19, 1.8]}, "conductivity_over_relaxation_time_by_axis_1e18_per_ohm_m_s": {"best conducting": {"300 K": [0.0077, 0.077, 0.77, 7.2], "600 K": [0.0057, 0.057, 0.56, 5.2], "900 K": [0.0045, 0.045, 0.44, 4.2]}, "second": {"300 K": [0.0014, 0.014, 0.14, 1.3], "600 K": [0.001, 0.01, 0.1, 0.97], "900 K": [0.00086, 0.0086, 0.085, 0.8]}, "third": {"300 K": [0.00055, 0.0055, 0.054, 0.48], "600 K": [0.0004, 0.004, 0.04, 0.37], "900 K": [0.00039, 0.0039, 0.038, 0.38]}}, "fermi_level_below_the_valence_band_top_eV": {"300 K": [-0.19, -0.13, -0.07, 0.0], "600 K": [-0.4, -0.28, -0.16, -0.03], "900 K": [-0.63, -0.45, -0.27, -0.09]}, "conductivity_mass_in_electron_masses": {"300 K": [8.7, 8.8, 8.8, 9.4], "600 K": [12, 12, 12, 13], "900 K": [15, 15, 15, 16]}, "seebeck_mass_in_electron_masses": {"300 K": [8.1, 8.1, 8.0, 6.7], "600 K": [5.0, 5.0, 4.9, 4.4], "900 K": [4.1, 4.1, 4.1, 3.9]}, "highest_power_factor_over_relaxation_time_1e10_W_per_m_K2_s": {"300 K": 8.0, "600 K": 7.8, "900 K": 8.8}, "doping_at_that_power_factor_per_cm3": {"300 K": 7e+20, "600 K": 9e+20, "900 K": 1e+21}, "seebeck_coefficient_at_that_power_factor_microvolt_per_K": {"300 K": 196, "600 K": 196, "900 K": 222}, "gap_of_these_bands_eV": 3.95}, "structure": {"cell": {"a": 13.547, "b": 5.536, "c": 9.178, "beta": 95.73}, "sites": [["Bi", "2a", 0, 0, 0], ["Bi", "4c", 0.0693, 0.6078, 0.7119], ["Bi", "4c", 0.1251, 0.0232, 0.4206], ["Bi", "4c", 0.193, 0.5953, 0.1392], ["O", "2b", 0, 0.8096, 0.5], ["O", "4c", 0.0573, 0.8233, 0.2257], ["O", "4c", 0.107, 0.7295, 0.9499], ["F", "2b", 0, 0.3037, 0.5], ["F", "4c", 0.0578, 0.3321, 0.2169], ["F", "4c", 0.1418, 0.972, 0.6918], ["F", "4c", 0.179, 0.2434, 0.981], ["F", "4c", 0.1894, 0.6587, 0.4643], ["F", "4c", 0.2439, 0.9671, 0.2419]], "relaxed_in": "r²SCAN", "starting_structure": "a measured one from the Crystallography Open Database"}, "ground_state": {"method": "r²SCAN", "program": "dft", "energy_above_hull_meV_per_atom": 0, "magnetic_order": "none"}, "notes_on_the_results": {"notes": ["The holes are so heavy that they may hop rather than move in bands, which the calculation assumes.", "The bands have a gap of 3.95 eV, against a gap of 4.53 eV without spin–orbit coupling.", "Within 0.3 eV of their top, the valence bands have maxima at the zone-boundary point k = (0.5, 0.5, −0.5) (one valley), at a point near k = (0.85, 0.32, −0.37) (one valley, in one spin–orbit branch, 0.17 eV lower), at a point near k = (0.72, 0.28, −0.27) (one valley, in one spin–orbit branch, 0.19 eV lower), at a point near k = (1, 0.33, −0.5) (2 valleys, in one spin–orbit branch, 0.21 eV lower) and further off at other points. Here k is in the reciprocal axes of the conventional cell. Valleys with a barrier of under 15 meV between them count as one. Where the coupling parts the spins, a valley that is named for a point may lie beside it. Where two bands cross, the interpolation can make the crossing look like a valley.", "The sums count the calculated bands' states within 1.2 eV of the band edges, with BoltzTraP2's limit on the Fermi function's argument (fd._FD_XMAX) set to 60. For the second set, our script finds the mean squared velocity at each energy in bins of 0.005 meV, on up to eight randomly shifted k-meshes.", "BoltzTraP2 interpolated the bands from 784 k-points that symmetry leaves distinct, and misses further points near the edges by about 1 meV. The crystal's lattice planes lie up to 9.1 Å apart, so each k-point near a band edge was put on a line of 16 across the zone, at right angles to those planes. As a check, the sums were repeated with lines of half as many, and with a Fourier series that is smoother from one line to the next, each time with other random shifts. That changes the given tables of Seebeck coefficients and conductivities by 2% or less, with a coefficient's size taken as at least 86 μV/K and at most 500.", "The highest power factor is sought among the dopings of 10¹⁷ to 10²¹ per cm³ that give the coefficient the carriers' own sign, and leave the Fermi level within 0.5 eV of the gap. At 900 K it is still rising at one of those limits.", "The remaining notes are on the crystal's structure and ground state.", "Without spin–orbit coupling, a wide gap in r²SCAN of an oxide of Bi is typically within about 10% of the measured edge of absorption."]}, "run_times": {"this_property": ["r²SCAN+SOC single point with band energies, 2 runs (23 atoms, 30 k-points): 58 s (bands at 35 k-points) and 2.6 min (bands at 140 k-points) on 16 vCPUs (AMD EPYC).", "r²SCAN+SOC single point with band energies, 4 runs (23 atoms, 30 k-points): from 4.8 min to 8.1 min (both of those: bands at 163 k-points) on 16 vCPUs (Intel Xeon), summing to 25 min.", "BoltzTraP2, band interpolation and Boltzmann transport, 3 runs (23 atoms, 34 bands): from 37 s (400 irreducible k-points) to 50 s (784 irreducible k-points) on 4 vCPUs (AMD EPYC), summing to 2.2 min.", "BoltzTraP2, band interpolation and search for valleys (23 atoms, 34 bands, 139 irreducible k-points): 3 s on 4 vCPUs (Intel Xeon).", "Together these used 7.7 vCPU-hours."]}}